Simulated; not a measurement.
{"formula": "Ag4MnSe4", "space_group": "I-42m", "property": "plasma frequency and Fermi velocity", "method": {"name": "r²SCAN", "program": "The DFT code and BoltzTraP2 26.3.1", "known_error": "In our tests on 28 metals, its plasma frequencies missed the measured ones by 13% in the median and were mostly too high, most of all in the magnets Fe and FeSn, at 1.7 and 2.6 times the measured."}, "notes": ["BoltzTraP2 interpolated the bands from 288 irreducible k-points. The sums over the Fermi surface are at 300 K, without spin–orbit coupling. The plasma frequency is Drude's, unscreened. All electrons are taken to have one mean free path λ, which isn't calculated. Correlations that make electrons heavier are left out.", "These are the figures of the magnetic order that is given, and can change much with that order.", "The remaining notes are on the crystal's structure and ground state.", "r²SCAN can give a metal moments that are too large, or that the real one lacks, and can choose the wrong order."], "caution": "Some of these results are doubtful; see the notes after them.", "values": {"plasma_frequency_eV": 1.13, "rms_fermi_velocity_1e5_m_per_s": 2.41, "resistivity_times_mean_free_path_1e-16_ohm_m2": 98.7, "spin_polarisation_of_current_percent": 61}, "structure": {"cell": {"a": 6.076, "c": 10.967}, "sites": [["Ag", "4c", 0, 0.5, 0], ["Ag", "4e", 0, 0, 0.369], ["Mn", "2a", 0, 0, 0], ["Se", "8i", 0.2037, 0.2037, 0.1477]], "relaxed_in": "r²SCAN", "starting_structure": "a calculated one from the Alexandria database"}, "ground_state": {"method": "r²SCAN", "program": "dft", "energy_above_hull_meV_per_atom": 82, "magnetic_order": "ferromagnetic"}, "notes_on_the_results": {"notes": ["The resistivity times λ is 94.4 × 10⁻¹⁶ Ω m² in the ab plane and 108 along c, with a harmonic mean of 98.7.", "The mean plasma frequency is 1.02 eV for the majority spin and 0.50 eV for the minority spin, which add in squares. In these sums the two spins have 0.13 and 0.06 states per eV and atom, with root-mean-square velocities of 2.62 and 1.90 × 10⁵ m/s. With one relaxation time, the current's spin polarisation is 61%, in favour of the majority spin.", "In this method it has few carriers, whose number rests on a slight overlap of the bands, so these figures are only rough."]}, "run_times": {"this_property": ["r²SCAN single point with band energies, 5 runs (9 atoms, 432 k-points, spin-polarised): from 20 s (bands at 105 k-points) to 63 s (bands at 320 k-points) on 16 vCPUs (AMD EPYC), summing to 3.5 min.", "BoltzTraP2, band interpolation and Boltzmann transport, 3 runs (9 atoms, 7 bands): from 3 s (50 irreducible k-points) to 3 s (288 irreducible k-points) on 4 vCPUs (Intel Xeon), summing to 9 s.", "Together these used 57 vCPU-minutes."]}}